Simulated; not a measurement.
{"formula": "Cs4AuI2Br", "space_group": "P2/m", "property": "electric field gradients and quadrupole couplings", "method": {"name": "r²SCAN+rVV10", "program": "dft", "known_error": "These runs use's own PAW data, which differ from the ground state's."}, "notes": ["The gradients are for atoms at rest. Vzz is the tensor's principal value of largest size. A coupling is the size of eQVzz/h, for the isotope's tabulated quadrupole moment Q (Stone, IAEA, INDC(NDS)-0833, 2021). A site's number counts its element's sites in the structure's order.", "Spin–orbit coupling is left out, which can move the gradients at and beside Au and I. In our tests it moved some heavy elements' by next to nothing, and Bi's in Bi₂Se₃ by over half.", "The remaining notes are on the crystal's structure and ground state.", "In our tests on compounds of Rh, Ir, Pd, Pt or Au with oxygen or a halogen, the gap in r²SCAN+rVV10 was typically 30 to 50% narrower than HSE06's, which may itself be too wide."], "structure": {"cell": {"a": 9.104, "b": 5.25, "c": 9.084, "beta": 109.45}, "sites": [["Cs", "2m", 0.2557, 0, 0.7687], ["Cs", "2n", 0.2436, 0.5, 0.2314], ["Au", "1a", 0, 0, 0], ["I", "1f", 0, 0.5, 0.5], ["I", "1g", 0.5, 0, 0.5], ["Br", "1e", 0.5, 0.5, 0]], "relaxed_in": "r²SCAN+rVV10", "starting_structure": "a calculated one from the Alexandria database"}, "values": {"sites": {"Cs1": {"Vzz_1e21_V_per_m2": 1.53, "asymmetry": 0.15, "isotope": "133Cs", "quadrupole_coupling_size_MHz": 0.127, "highest_NQR_line_MHz": 0.027}, "Cs2": {"Vzz_1e21_V_per_m2": -1.49, "asymmetry": 0.13, "isotope": "133Cs", "quadrupole_coupling_size_MHz": 0.124, "highest_NQR_line_MHz": 0.026}, "Au": {"Vzz_1e21_V_per_m2": -1.26, "asymmetry": 0.05, "Vzz_axis": "at 56° to its shortest bond (to Cs)", "isotope": "197Au", "quadrupole_coupling_size_MHz": 16.7, "highest_NQR_line_MHz": 8.35}, "I1": {"Vzz_1e21_V_per_m2": 1.7, "asymmetry": 0.06, "isotope": "127I", "quadrupole_coupling_size_MHz": 28.3, "highest_NQR_line_MHz": 8.48}, "I2": {"Vzz_1e21_V_per_m2": 1.78, "asymmetry": 0.02, "isotope": "127I", "quadrupole_coupling_size_MHz": 29.7, "highest_NQR_line_MHz": 8.9}, "Br": {"Vzz_1e21_V_per_m2": -0.81, "asymmetry": 0.03, "isotope": "79Br", "quadrupole_coupling_size_MHz": 6.06, "highest_NQR_line_MHz": 3.03}}}, "ground_state": {"method": "r²SCAN+rVV10", "program": "dft", "energy_above_hull_meV_per_atom": 63, "magnetic_order": "none"}, "notes_on_the_results": {"notes": ["By Löwdin's projections in the DFT code, Au's d orbitals hold 9.84 electrons, and dxy + dx²−y² − (dxz + dyz)/2 − dz² is −0.01, with z along the axis of Vzz. These counts move charge from anions to cations, so they compare only between sites with like neighbours, and to about 0.03 electron. A positive imbalance makes Vzz more positive, but uneven p orbitals, which aren't counted, often outweigh it.", "The gradient at Au is less sure than the known error says. Those of linear gold(I) were 11 to 38% too small, and those of square-planar gold(III) up to 1.9 mm/s off, most of all where the measured one is near zero."]}, "run_times": {"this_property": ["r²SCAN+rVV10 single point with electric field gradients (8 atoms, 96 k-points): 26 s on 4 vCPUs (Intel Xeon).", "r²SCAN+rVV10 single point (8 atoms, 96 k-points): 57 s on 4 vCPUs (Intel Xeon).", "Together these used 5.5 vCPU-minutes."]}}